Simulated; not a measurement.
{"molecule": "SeH(NiPr2)", "what": "The cross section and rate for the ionisation of (diisopropylamido)hydridoselenium by electrons, with its polarisability, in the gas", "formula": "C6H15NSe", "ligands": {"NiPr2": "diisopropylamido"}, "about": "Each species is calculated as one molecule in vacuum, in its lowest form found. Molecules are chosen to fill series, and some have never been made.", "series": ["The ions of MH(NiPr2), in the gas", "The ions of Se(NiPr2)X, in the gas", "The ions of SeHX, in the gas"], "method": {"structure": "The lowest form found of the neutral, a singlet, from starts that the learned potential OrbMol-v2 proposed. It was relaxed in ωB97X-D3(BJ), in PySCF.", "cross_section": "The binary-encounter-Bethe (BEB) model of Kim and Rudd (Phys. Rev. A 50, 3954), a formula with no fitted constant, on the binding and kinetic energies of Hartree–Fock orbitals from PySCF 2.15.1. Those are in def2-TZVP. The level with the largest share (98%) of the orbital that ωB97X-D3(BJ)'s ion lacks is moved to ωB97M-V's vertical ionisation energy, as is any that lies above that, and the others keep Hartree–Fock's energies, which are often too deep. The rates depend strongly on those levels, so they're rougher than the peak. It's the total over all the ions that a collision gives, but leaves out excitation followed by autoionisation. Orbitals of like energies are listed together. Atoms beyond Ne have that basis uncontracted, and SBKJC core potentials, after Huo and Kim (Chem. Phys. Lett. 319, 576). Ionisation from those cores is left out.", "on_G₀W₀'s_levels": "The same sum, on ωB97X-D3(BJ)'s orbitals in that basis, with their binding energies from PySCF's G₀W₀ (density-fitted, by analytic continuation), and with no level moved. Each estimates a band of the photoelectron spectrum, without spin–orbit coupling, though beyond about 20 eV a real band often breaks up into satellites. Levels that DFT puts deeper than 40 eV only keep DFT's energies, and are marked so. A level's make-up is Löwdin's, in the free atoms' orbitals.", "dipole_and_polarisability": "ωB97M-V without its VV10 term, in PySCF, with all electrons in x2c-TZVPPall and diffuse functions. The polarisability is the electronic part alone, from the dipole in small static fields."}, "checks_against_measurements": ["On 13 measured peak cross sections of main-group molecules (etchants, CO2 and halides of Si, Ga, Ge and Sn), BEB on Hartree–Fock's levels is off by a mean of 1.54 Å² (20.6%), and it misses the limits that were set beforehand (20% in values, 50% in their differences, and 85% of those with the right sign). Its mean signed error is -9.8%, and its largest is 3.71 Å². Its differences between related molecules are 38% off, and 10 of the 11 that are clearly not zero have the right sign. On those 13, BEB on G₀W₀'s levels is off by 22.7%, and misses the limits too. On 7 more (alcohols, oxides of nitrogen and C2H2), which are too few to judge, the two are off by 12.5% and 20.6%, or 16.1% and 19.5% with a rough value for SiMe4.", "The rates, and the cross sections away from the peak, aren't checked.", "On 240 measured photoelectron bands up to 20 eV, of 50 small closed-shell molecules with no metal (matched in order), G₀W₀ is off by a mean of 0.24 eV (1.6%) and at most 1.0 eV, which passes the limit of 3% that was set beforehand. On 58 measured first bands of closed shells, many with heavy atoms, G₀W₀ is off by a mean of 0.15 eV (1.3%) and at most 0.5 eV, which passes the limit of 3% that was set beforehand. Radicals' aren't checked.", "On 16 measured polarisabilities (of hydrides, halides, three metallocenes and OsO4), ωB97M-V is off by a mean of 0.31 Å³ (3.6%), which passes the limit of 6% that was set beforehand, as do its trends. It had no case like this one, so this counts as unchecked."], "vertical_ionisation_energy_eV": {"ωB97M-V": 8.19, "PBE0-D3(BJ)": 8.01, "r²SCAN-D4": 7.91, "B2GP-PLYP-D3(BJ)": 8.16, "CCSD(T)": 8.25}, "Hartree–Fock_orbitals_[binding_eV,kinetic_eV,electrons]": [[9.1, 18.3, 2], [9.7, 44.6, 2, "moved to the ionisation energy"], [11.9, 27.3, 2], [12.5, 34.2, 2], [12.9, 33.6, 2], [13.3, 26.9, 2], [13.5, 34.1, 2], [13.7, 29.9, 2], [14.5, 27.6, 4], [14.9, 28.2, 4], [15.5, 27.1, 2], [16.1, 27.3, 2], [16.6, 28.0, 2], [17.2, 27.2, 2], [17.8, 27.2, 2], [20.3, 31.0, 2], [21.8, 37.8, 2], [24.7, 23.1, 2], [25.3, 34.8, 4], [27.3, 34.2, 2], [28.9, 36.0, 2], [33.2, 42.5, 2], [305.5, 435.9, 12], [423.5, 601.9, 2]], "BEB_cross_section_Å²": {"10 eV": 0.509, "12 eV": 1.3, "15 eV": 3.27, "20 eV": 8.19, "30 eV": 15.4, "50 eV": 21.4, "70 eV": 22.5, "100 eV": 21.8, "200 eV": 17.1, "500 eV": 9.92, "1000 eV": 5.99}, "its_peak": {"eV": 72, "Å²": 22.5}, "BEB_rate_coefficient_for_Maxwellian_electrons_m³_per_s": {"kT = 2 eV": {"value": 7.4e-16, "with_the_methods'_highest_and_lowest_ionisation_energies": [7.2e-16, 8e-16]}, "kT = 3 eV": {"value": 5.1e-15, "with_the_methods'_highest_and_lowest_ionisation_energies": [5.1e-15, 5.4e-15]}, "kT = 5 eV": {"value": 3.1e-14, "with_the_methods'_highest_and_lowest_ionisation_energies": [3.1e-14, 3.2e-14]}, "kT = 10 eV": {"value": 1.6e-13, "with_the_methods'_highest_and_lowest_ionisation_energies": [1.6e-13, 1.6e-13]}}, "on_G₀W₀'s_levels": {"G₀W₀_levels_[binding_eV,kinetic_eV,electrons,make-up]": [[8.5, 45.9, 2, "65% N 2p"], [8.8, 19.1, 2, "92% Se 4p"], [11.4, 28.4, 2, "36% Se 4p, 22% H 1s"], [11.7, 34.6, 2, "60% C 2p, 34% H 1s"], [12.1, 34.3, 2, "68% C 2p, 28% H 1s"], [12.5, 28.0, 2, "45% C 2p, 33% H 1s"], [12.7, 34.9, 2, "50% C 2p, 32% H 1s"], [12.8, 29.4, 2, "50% C 2p, 35% H 1s"], [13.7, 28.8, 6, "62% C 2p, 32% H 1s"], [14.1, 27.8, 2, "51% C 2p, 34% H 1s"], [14.5, 28.0, 2, "51% C 2p, 26% H 1s"], [15.1, 27.7, 4, "57% C 2p, 23% H 1s"], [15.9, 28.4, 2, "62% C 2p, 22% H 1s"], [16.4, 27.6, 2, "59% C 2p, 20% H 1s"], [18.3, 31.5, 2, "30% C 2p, 28% H 1s"], [19.4, 39.0, 2, "32% C 2s, 28% H 1s"], [22.1, 31.4, 4, "32% C 2s, 26% H 1s"], [22.2, 36.0, 2, "47% C 2s, 33% H 1s"], [23.7, 31.3, 2, "35% C 2s, 22% Se 4s"], [25.1, 36.9, 2, "60% C 2s, 20% H 1s"], [28.0, 42.3, 2, "40% N 2s, 27% C 2s"], [279.6, 435.5, 12, "99% C 1s", "DFT's"], [392.3, 601.4, 2, "100% N 1s", "DFT's"]], "BEB_cross_section_Å²": {"10 eV": 0.54, "12 eV": 1.42, "15 eV": 4.08, "20 eV": 9.8, "30 eV": 17.8, "50 eV": 24.0, "70 eV": 25.1, "100 eV": 24.1, "200 eV": 18.7, "500 eV": 10.8, "1000 eV": 6.49}, "its_peak": {"eV": 70, "Å²": 25.1}, "BEB_rate_coefficient_for_Maxwellian_electrons_m³_per_s": {"kT = 2 eV": 8.4e-16, "kT = 3 eV": 6e-15, "kT = 5 eV": 3.6e-14, "kT = 10 eV": 1.8e-13}, "agreement": "Its first level, at 8.48 eV, is 4% above ωB97M-V's vertical ionisation energy. Its peak is 11% above that on Hartree–Fock's levels, and its rate at kT = 3 eV is 17% above theirs."}, "in_ωB97M-V": {"dipole_moment_D": 1.37, "mean_polarisability_Å³": 16.5}, "atoms_in_ωB97X-D3(BJ)_Å": "Se 0.000 0.000 0.000; H -1.141 -0.532 -0.782; C -1.096 1.237 2.817; C -1.393 -0.215 2.445; C -2.794 -0.353 1.841; N -0.307 -0.771 1.620; C -0.004 -2.207 1.752; C -0.756 -3.121 0.778; C 1.504 -2.441 1.665; H -1.842 1.608 3.538; H -0.096 1.323 3.267; H -1.131 1.886 1.928; H -1.362 -0.808 3.375; H -2.869 0.218 0.902; H -3.551 0.046 2.535; H -3.049 -1.401 1.630; H -0.325 -2.465 2.775; H -1.844 -2.972 0.830; H -0.431 -2.935 -0.258; H -0.546 -4.177 1.009; H 2.034 -1.822 2.404; H 1.744 -3.500 1.851; H 1.879 -2.177 0.663", "run_times": ["ωB97X-D3(BJ) relaxations of a neutral species, with its vibrations, and its single points in four functionals and with spin–orbit coupling, and its ions at that structure, its Hartree–Fock orbitals and its dipole in small fields, in PySCF (23 atoms): 1,083 s on 8 vCPUs (Intel Xeon).", "ωB97X-D3(BJ) single points of a neutral and its cation, with the neutral's Hartree–Fock orbitals and G0W0 levels, in PySCF (23 atoms): 204 s on 8 vCPUs (Intel Xeon)."]}